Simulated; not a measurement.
{"formula": "In3Se", "space_group": "R-3m", "property": "electric field gradients and quadrupole couplings", "method": {"name": "r²SCAN+rVV10", "program": "dft", "known_error": "In our tests on 74 crystals, 83 quadrupole couplings of various elements lay typically 10% from the measured ones, and within 25% four times in five, though small ones can be far off."}, "notes": ["The gradients are for atoms at rest. Vzz is the tensor's principal value of largest size. A coupling is the size of eQVzz/h, for the isotope's tabulated quadrupole moment Q (Stone, IAEA, INDC(NDS)-0833, 2021). A site's number counts its element's sites in the structure's order.", "Spin–orbit coupling is left out, which can move the gradients at and beside In. In our tests it moved some heavy elements' by next to nothing, and Bi's in Bi₂Se₃ by over half."], "caution": "Some of these results are doubtful; see the notes after them.", "values": {"sites": {"In1": {"Vzz_1e21_V_per_m2": -14.8, "asymmetry": 0.0, "Vzz_axis": "along c", "isotope": "115In", "quadrupole_coupling_size_MHz": 277, "highest_NQR_line_MHz": 46.1}, "In2": {"Vzz_1e21_V_per_m2": -3.46, "asymmetry": 0.0, "Vzz_axis": "along c", "isotope": "115In", "quadrupole_coupling_size_MHz": 64.6, "highest_NQR_line_MHz": 10.8}, "Se": {"Vzz_1e21_V_per_m2": 5.36, "asymmetry": 0.0}}}, "structure": {"cell": {"a": 3.943, "c": 23.281}, "sites": [["In", "3a", 0, 0, 0], ["In", "6c", 0, 0, 0.2441], ["Se", "3b", 0, 0, 0.5]], "relaxed_in": "r²SCAN+rVV10", "starting_structure": "a calculated one from the Alexandria database"}, "ground_state": {"method": "r²SCAN+rVV10", "program": "dft", "energy_above_hull_meV_per_atom": 50, "magnetic_order": "none"}, "notes_on_the_results": {"notes": ["By Löwdin's projections, In1's p orbital along the axis of Vzz holds 0.76 electrons, and the two across it 0.53 each on average; In2's p orbital along the axis of Vzz holds 0.56 electrons, and the two across it 0.50 each on average. These counts move charge from anions to cations, so they compare only between sites with like neighbours, and to about 0.03 electron. In our tests such counts followed large changes of a gradient, but not always those of about 10%.", "At Se, a coarser mesh of k-points may change the gradient by up to a quarter, or by 0.04 × 10²¹ V/m² where it is small."]}, "run_times": {"this_property": ["r²SCAN+rVV10 single point with electric field gradients, 2 runs (4 atoms): 11 s (4,624 k-points) and 20 s (10,800 k-points) on 16 vCPUs (AMD EPYC).", "r²SCAN+rVV10 single point (4 atoms, 2,646 k-points): 23 s on 4 vCPUs (AMD EPYC).", "Together these used 9.8 vCPU-minutes."]}}